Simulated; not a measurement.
{"formula": "Al8SbAs7", "space_group": "F-43m", "property": "a dopant's or impurity's charge states, levels and formation energy", "of": {"defect": "interstitial P"}, "series": ["Guests between the atoms in Al8SbAs7 (F-43m)", "P between the atoms in different crystals"], "results": {"r²SCAN": {"method": {"name": "r²SCAN supercell at one k-point, searched from several starting structures in PBEsol, corrected for its size, and set against HSE06's band edges, with the energies of the states that are stable or nearly so from a larger supercell of 128 atoms at four k-points", "program": "VASP 6.6.1 for the supercells and the alignment of the band edges, and our DFT code for the host's permittivities, gap in HSE06 and competing phases, with our own scripts for the search, the relaxations and the size correction", "known_error": "As it's run here, against 10 measured levels of interstitials (all in Si or Ge), this method was 0.08 eV off on average, or 7% of the gap (18% at worst), where guessing mid-gap is 27% off. Any that it didn't find in the gap (2) count as at its edge. That passed our mark. The tests of the method as it's run here weren't blind: the calculation, and our rules for which values count, were refined after results on those cases had been seen, though nothing was fitted to them. Localised holes have come out as much as 0.8 eV too deep, which for Zn in Ga₂O₃ was 108% of the measured depth. Formation energies were checked only for 8 interstitial 3d metals in Si, and were 0.43 eV (16%) from measured ones on average, and mostly too low.", "formation_energies": "They are VASP's, all raised by 0.01 eV, which is our DFT code's difference from it on single points at a charge of −1, each with its own elements. That is because VASP's PAW files here are lighter."}, "values": {"host_band_gap_in_HSE06_eV": 1.65, "stable_charges": [3, 1, 0, -1], "further_charges_may_be_stable": true, "transition_levels": [{"charges": "+3/+1", "above_valence_band_eV": 0.1, "below_conduction_band_eV": 1.56}, {"charges": "+1/0", "rests_on": "the carrier's orbital in the distorted cell without it, which avoids self-interaction", "above_valence_band_eV": 0.82, "below_conduction_band_eV": 0.84}, {"charges": "0/-1", "rests_on": "the carrier's orbital in the distorted cell without it, which avoids self-interaction", "above_valence_band_eV": 0.9, "below_conduction_band_eV": 0.75, "kind": "hole localised at the defect"}], "formation_energy_with_fermi_level_at_valence_band_top_eV": {"+3": 2.87, "+2": 3.22, "+1": 3.06, "0": 3.88, "-1": 4.78}, "formation_energy_with_fermi_level_in_mid_gap_eV": 3.88, "growth_for_these_energies": {"favours_the_defect": "most", "chemical_potentials_from_elements_at_0_K_eV": {"P": -0.95}, "in_equilibrium_with": ["the phases into which the crystal would decompose, in its place", "elemental Sb", "solid AlSb from the Materials Project", "solid AlP from the Materials Project"]}, "unpaired_electrons": {"+3": 0, "+1": 0, "0": 1, "-1": 0}}, "bader_charges": {"method": "Bader's partition of r²SCAN's density in our DFT code, on VASP's structures and spins, in units of e. They are usually much smaller than formal charges.", "by_the_cell's_charge": {"+3": {"guest": -2.01, "nearest_neighbours": [{"element": "Al", "count": 4, "mean_charge": 2.08, "in_the_perfect_crystal": 2.07}, {"element": "Sb", "count": 1, "mean_charge": 0.36, "in_the_perfect_crystal": -1.97}]}, "+1": {"guest": -0.97, "nearest_neighbours": [{"element": "Al", "count": 1, "mean_charge": 2.02, "in_the_perfect_crystal": 2.06}, {"element": "Sb", "count": 1, "mean_charge": -1.28, "in_the_perfect_crystal": -1.97}, {"element": "As", "count": 1, "mean_charge": -1.35, "in_the_perfect_crystal": -2.09}]}, "−1": {"guest": -1.62, "nearest_neighbours": [{"element": "Al", "count": 3, "mean_charge": 2.13, "in_the_perfect_crystal": 2.07}, {"element": "As", "count": 1, "mean_charge": -1.33, "in_the_perfect_crystal": -2.09}]}}}, "second_code": {"method": "Our DFT code repeated the stable states in r²SCAN as single points on VASP's structures and spins, with its own PAW files and its own energies of the elements. It then searched each for a lower electronic state, with the spin free and the atoms held. The structures, the band edges, any change in a larger supercell and any hydrogen-like estimate are taken from the first calculation, so those aren't checked. For a localised carrier only the closed shell at its structure was repeated, since its energy is taken from that.", "levels_above_valence_band": {"(+3/+1)": {"VASP_eV": 0.1, "dft_eV": 0.09, "difference_as_percent_of_the_gap": -0.4}, "(+1/0)": {"VASP_eV": 0.82, "dft_eV": 0.83, "difference_as_percent_of_the_gap": 0.8}, "(0/−1)": {"VASP_eV": 0.9, "dft_eV": 0.9, "difference_as_percent_of_the_gap": 0.2}}, "formation_energy_from_the_elements_in_mid_gap": {"VASP_eV": 2.92, "dft_eV": 2.93, "difference_as_percent": 0.2}, "search_by_charge": {"+3": "It found no state more than 0.05 eV lower.", "+1": "It found no state more than 0.05 eV lower.", "−1": "It found no state more than 0.05 eV lower."}}}, "HSE06": {"method": {"name": "HSE06 supercell at one k-point, with the atoms relaxed from where r²SCAN left them after a search in PBEsol, and corrected for its size, with r²SCAN's changes of energy in a larger supercell of 128 atoms at four k-points", "program": "Our DFT code, after the semilocal runs in VASP 6.6.1, with our own scripts for the search, the relaxations and the size correction", "known_error": "As it's run here, against 9 measured levels of interstitials (all in Si or Ge), this method was 0.13 eV off on average, or 12% of the gap (28% at worst), where guessing mid-gap is 26% off. Any that it didn't find in the gap (2) count as at its edge. That missed our pass mark, since it lacked over a fifth of the levels. It gave no value for 1 more. The tests of the method as it's run here weren't blind: the calculation, and our rules for which values count, were refined after results on those cases had been seen, though nothing was fitted to them. It usually binds a localised hole less deeply than the study in r²SCAN does."}, "values": {"host_band_gap_eV": 1.66, "stable_charges": [3, 1, 0, -1], "further_charges_may_be_stable": true, "transition_levels": [{"charges": "+3/+1", "above_valence_band_eV": 0.03, "below_conduction_band_eV": 1.63}, {"charges": "+1/0", "above_valence_band_eV": 0.81, "below_conduction_band_eV": 0.85}, {"charges": "0/-1", "above_valence_band_eV": 0.88, "below_conduction_band_eV": 0.79}], "capture_of_a_carrier": {"charge_before": 1, "captures": "electron", "zero_phonon_line_eV": 0.85, "relaxation_energy_eV": 0.92, "mean_phonon_energy_meV": null, "huang_rhys_factor": null, "classical_barrier_to_nonradiative_capture_eV": null, "emission_peak_if_radiative_eV": null, "emission_width_at_300_K_eV": null}}}, "DD-RSH-CAM": {"method": {"name": "DD-RSH-CAM supercell at one k-point, with the atoms relaxed from where r²SCAN left them after a search in PBEsol, and corrected for its size, with r²SCAN's changes of energy in a larger supercell of 128 atoms at four k-points", "program": "Our DFT code, after the semilocal runs in VASP 6.6.1, with our own scripts for the search, the relaxations and the size correction", "known_error": "As it's run here, against 9 measured levels of interstitials (all in Si or Ge), this method was 0.23 eV off on average, or 20% of the gap (54% at worst), and mostly too high, where guessing mid-gap is 26% off. Any that it didn't find in the gap (2) count as at its edge. That missed our pass mark, since it lacked over a fifth of the levels. It gave no value for 1 more. The tests of the method as it's run here weren't blind: the calculation, and our rules for which values count, were refined after results on those cases had been seen, though nothing was fitted to them. Localised holes have come out over 1 eV too deep, which for Li in MgO is over 150% of the measured depth."}, "values": {"host_band_gap_eV": 1.78, "stable_charges": [3, 1, 0, -1], "further_charges_may_be_stable": true, "transition_levels": [{"charges": "+3/+1", "above_valence_band_eV": 0.12, "below_conduction_band_eV": 1.66}, {"charges": "+1/0", "above_valence_band_eV": 0.9, "below_conduction_band_eV": 0.89}, {"charges": "0/-1", "above_valence_band_eV": 0.94, "below_conduction_band_eV": 0.84}], "capture_of_a_carrier": {"charge_before": 0, "captures": "hole", "zero_phonon_line_eV": 0.9, "relaxation_energy_eV": null, "mean_phonon_energy_meV": null, "huang_rhys_factor": null, "classical_barrier_to_nonradiative_capture_eV": null, "emission_peak_if_radiative_eV": null, "emission_width_at_300_K_eV": null}}}}, "formation_energy_from_the_elements_in_mid_gap": {"about": "The guest comes from its element at 0 K, and any atom that it replaces returns to its own, so no compound limits their chemical potentials. The Fermi level is in the middle of HSE06's gap, and each method has its own lowest charge there. The elements have r²SCAN's structures and magnetic orders in each method, but for weak moments and moves worth under 0.05 eV, and any change that r²SCAN found in a larger supercell is added in each. Unless it's noted otherwise, the r²SCAN and rev-vdW-DF2 values are VASP's, shifted by our DFT code's difference from it on single points in r²SCAN. The HSE06 value comes from the same code and supercells as its levels, with no dispersion forces. The rev-vdW-DF2 value comes from single points in VASP on r²SCAN's structures and spins, at each charge within 0.5 eV of the lowest in r²SCAN. HSE06's and rev-vdW-DF2's formation energies haven't been checked against measurements.", "r²SCAN": {"program": "VASP, shifted towards our DFT code", "charge": 0, "energy_eV": 2.93}, "HSE06": {"program": "our DFT code", "charge": 0, "energy_eV": 2.89, "by_charge_with_fermi_level_at_valence_band_top_eV": {"+3": 2.01, "+1": 2.07, "0": 2.89, "−1": 3.77}}, "rev-vdW-DF2": {"no_value": "In r²SCAN the state in mid-gap has a localised carrier that this functional isn't expected to hold, so it wasn't run."}, "agreement": {"on_the_sign": "they agree", "spread_eV": 0.04, "spread_as_percent_of_the_mean_size": 1}}, "explaining_quantities": {"about": "These are for the first supercell, and the charges that came out stable, except those whose energy is only an estimate. Each functional relaxes from the last one's structure, and stops once it's predicted to gain under 8 meV more (16 in r²SCAN, after its first step), so distances may be a few hundredths of an Å off its own minimum, or still the last one's. One k-point can split bonds that should be equal, by as much as 6% for a soft centre in a narrow gap, and so a splitting of that size doesn't show a real distortion. A guest's move off its site may be false too. Orbitals are Kohn–Sham ones at the supercell's one k-point, which misses the band edges, and count from that functional's own valence-band top with no correction for the cell's charge, so they aren't transition levels. The nearest atoms needn't all be bonded.", "host_band_edges_on_r²SCAN's_structure_with_the_mean_potentials_aligned": {"r²SCAN": {"valence_band_top_eV": 0.0, "conduction_band_bottom_eV": 1.37}, "HSE06": {"valence_band_top_eV": -0.25, "conduction_band_bottom_eV": 1.4}}, "host_static_permittivity_in_r²SCAN_principal_values": [10.5, 10.5, 10.5], "r²SCAN": {"moments_and_shares": "within VASP's atomic spheres", "by_charge": {"+3": {"nearest_atoms_Å": {"Al": [2.42, 2.42, 2.49, 2.5], "Sb": [2.91]}, "largest_move_of_a_host_atom_Å": 2.89, "the_cell's_moment_μB": 0, "highest_filled_orbital": {"percent_on_the_guest": 0}, "lowest_empty_orbital": {"eV": 1.02, "percent_on_the_guest": 6}}, "+1": {"nearest_atoms_Å": {"Al": [2.24, 2.79], "As": [2.28], "Sb": [2.59]}, "largest_move_of_a_host_atom_Å": 0.85, "the_cell's_moment_μB": 0, "highest_filled_orbital": {"eV": -0.19, "percent_on_the_guest": 9}, "lowest_empty_orbital": {"eV": 1.51, "percent_on_the_guest": 28}}, "0": {"nearest_atoms_Å": {"As": [2.26], "Al": [2.31, 2.43, 2.43]}, "largest_move_of_a_host_atom_Å": 1.31, "percent_of_the_trapped_carrier_on_the_guest": 18}, "-1": {"nearest_atoms_Å": {"Al": [2.26, 2.41, 2.42], "As": [2.35]}, "largest_move_of_a_host_atom_Å": 1.27, "the_cell's_moment_μB": 0, "highest_filled_orbital": {"eV": 0.36, "percent_on_the_guest": 23}, "lowest_empty_orbital": {"eV": 1.8, "percent_on_the_guest": 1}}}}, "HSE06": {"moments_and_shares": "Hirshfeld's and Voronoi's, in our DFT code", "by_charge": {"+3": {"nearest_atoms_Å": {"Al": [2.42, 2.42, 2.49, 2.49], "Sb": [2.9]}, "largest_move_of_a_host_atom_Å": 2.91, "the_cell's_moment_μB": 0, "highest_filled_orbital": {"eV": -0.32, "percent_on_the_guest": 0}, "lowest_empty_orbital": {"eV": 1.43, "percent_on_the_guest": 6}}, "+1": {"nearest_atoms_Å": {"Al": [2.24, 2.8], "As": [2.28], "Sb": [2.57]}, "largest_move_of_a_host_atom_Å": 0.85, "the_cell's_moment_μB": 0, "highest_filled_orbital": {"eV": -0.21, "percent_on_the_guest": 7}, "lowest_empty_orbital": {"eV": 1.93, "percent_on_the_guest": 17}}, "0": {"nearest_atoms_Å": {"As": [2.25], "Al": [2.32, 2.44, 2.44]}, "largest_move_of_a_host_atom_Å": 1.32, "the_cell's_moment_μB": 1, "moment_on_the_guest_μB": 0.17, "highest_filled_orbital": {"eV": -0.04, "percent_on_the_guest": 15}, "lowest_empty_orbital": {"eV": 1.02, "percent_on_the_guest": 16}}, "-1": {"nearest_atoms_Å": {"Al": [2.26, 2.41, 2.42], "As": [2.34]}, "largest_move_of_a_host_atom_Å": 1.27, "the_cell's_moment_μB": 0, "highest_filled_orbital": {"eV": 0.36, "percent_on_the_guest": 20}, "lowest_empty_orbital": {"eV": 2.1, "percent_on_the_guest": 1}}}}, "DD-RSH-CAM": {"moments_and_shares": "Hirshfeld's and Voronoi's, in our DFT code", "by_charge": {"+3": {"nearest_atoms_Å": {"Al": [2.42, 2.42, 2.48, 2.49], "Sb": [2.89]}, "largest_move_of_a_host_atom_Å": 2.9, "the_cell's_moment_μB": 0, "highest_filled_orbital": {"eV": -0.32, "percent_on_the_guest": 0}, "lowest_empty_orbital": {"eV": 1.58, "percent_on_the_guest": 6}}, "+1": {"nearest_atoms_Å": {"Al": [2.24, 2.8], "As": [2.28], "Sb": [2.58]}, "largest_move_of_a_host_atom_Å": 0.85, "the_cell's_moment_μB": 0, "highest_filled_orbital": {"eV": -0.22, "percent_on_the_guest": 7}, "lowest_empty_orbital": {"eV": 2.06, "percent_on_the_guest": 16}}, "0": {"nearest_atoms_Å": {"As": [2.25], "Al": [2.32, 2.44, 2.44]}, "largest_move_of_a_host_atom_Å": 1.32, "the_cell's_moment_μB": 1, "moment_on_the_guest_μB": 0.17, "highest_filled_orbital": {"eV": -0.06, "percent_on_the_guest": 15}, "lowest_empty_orbital": {"eV": 1.17, "percent_on_the_guest": 16}}, "-1": {"nearest_atoms_Å": {"Al": [2.26, 2.41, 2.42], "As": [2.34]}, "largest_move_of_a_host_atom_Å": 1.27, "the_cell's_moment_μB": 0, "highest_filled_orbital": {"eV": 0.35, "percent_on_the_guest": 19}, "lowest_empty_orbital": {"eV": 2.21, "percent_on_the_guest": 1}}}}}, "structure": {"host": {"relaxed_in": "r²SCAN", "relaxed_by": "our DFT code", "cell": {"a": 11.485}, "sites": [["Al", "16e", 0.13, 0.13, 0.13], ["Al", "16e", 0.6246, 0.6246, 0.6246], ["Sb", "4a", 0, 0, 0], ["As", "4b", 0.5, 0.5, 0.5], ["As", "24g", 0.5005, 0.25, 0.25]], "starting_structure": "an ordered model of a disordered alloy, made by putting other elements into a structure from the Materials Project or the Crystallography Open Database and relaxing it with the learned potential PET-OMat"}, "defect_in_r²SCAN": {"supercell_vectors_Å": [[0.0, 11.485, 0.0], [-11.485, 0.0, 0.0], [0.0, 0.0, 11.485]], "the_16_nearest_atoms_from_the_guest_by_charge_Å": {"+3": [["Al", 1.4, 1.38, 1.41], ["Al", -1.41, 1.38, -1.4], ["Al", -1.53, -1.22, 1.53], ["Al", 1.54, -1.21, -1.55], ["Sb", 0.0, -2.91, 0.0], ["As", 0.01, 2.82, -2.83], ["As", 2.83, 2.81, 0.0], ["As", -0.01, 2.81, 2.83], ["As", -2.83, 2.81, 0.01], ["As", -2.84, 0.0, -2.84], ["As", 2.84, 0.0, 2.84], ["As", 2.9, -2.85, 0.01], ["As", -0.01, -2.85, -2.9], ["As", 0.0, -2.85, 2.91], ["As", -2.91, -2.85, 0.0], ["As", -2.94, 0.08, 2.94]], "+1": [["Al", 1.11, -0.14, 1.94], ["As", -0.63, -2.08, -0.71], ["Sb", 2.37, 0.97, -0.36], ["Al", -1.99, -0.38, -1.91], ["Al", -1.84, 2.42, 1.1], ["As", -0.51, 1.31, 2.92], ["Al", 0.89, 2.55, -1.86], ["As", -0.48, 1.06, -3.26], ["As", -3.33, 1.03, -0.34], ["Al", -1.84, -3.21, 1.16], ["As", -0.44, 3.9, -0.31], ["Al", 1.07, -3.37, -1.89], ["As", 2.52, -1.89, 2.69], ["Al", 3.93, -0.53, -1.83], ["As", 2.43, -1.83, -3.25], ["Al", -1.87, -0.44, 4.02]], "0": [["As", 0.06, -1.56, -1.63], ["Al", 1.92, 0.89, 0.92], ["Al", -1.2, 0.69, -2.0], ["Al", -1.17, -2.0, 0.73], ["As", 0.36, 2.26, 2.26], ["As", -2.58, -0.68, 2.25], ["As", -2.58, 2.25, -0.7], ["Al", -1.07, 3.61, 0.74], ["Al", -1.08, 0.75, 3.62], ["As", 3.26, 2.19, -0.7], ["As", 3.27, -0.71, 2.19], ["Al", -3.89, 0.71, 0.7], ["Al", 2.1, -2.46, -2.39], ["Sb", 0.35, 2.13, -3.52], ["Sb", 0.38, -3.53, 2.13], ["As", -2.51, -3.56, -0.69]], "-1": [["Al", 1.95, 0.82, 0.8], ["As", 0.04, -1.67, -1.65], ["Al", -1.1, -2.08, 0.55], ["Al", -1.09, 0.54, -2.09], ["As", 0.37, 2.18, 2.17], ["As", -2.55, 2.12, -0.83], ["As", -2.56, -0.82, 2.12], ["Al", -1.07, 0.64, 3.49], ["Al", -1.07, 3.5, 0.63], ["Al", -3.87, 0.59, 0.59], ["As", 3.29, -0.8, 2.09], ["As", 3.29, 2.1, -0.81], ["Al", 2.07, -2.44, -2.47], ["Sb", 0.38, -3.62, 2.03], ["Sb", 0.38, 2.03, -3.63], ["As", -2.54, -0.75, -3.69]]}}}, "notes": {"on all the methods": ["Charges from +3 to −3 were calculated, in a supercell of 64 atoms whose images lie 11.5 Å apart. There, at one mean-value k-point, away from Γ, VASP relaxed 211 defect structures with PBEsol, and then, with r²SCAN, the best at each charge that the defect held. A relaxation stops, often at its first step in the second functional, once it is predicted to gain under 4 meV more in the first or 8 meV in the second (16 after its first step), and that gain is counted. One that runs out of steps may have up to 50 meV left. The size correction (after Kumagai and Oba) uses a static permittivity of 10.5. Of the structures in PBEsol, 120 began from random places, at charges of +3, +2, +1, 0 and −1, and seven of these came to no usable end. An earlier best structure at each such charge was also relaxed further in PBEsol, towards a tolerance of 0.2 meV. Where PBEsol left other forms near the best there, the lowest few were relaxed in r²SCAN too. Last, ten in PBEsol began from the best structure of a nearby charge. That stage, with its finds carried to nearby charges, lowered the first supercell's own state by 0.36 eV at +3, 0.20 eV at +2 and 0.08 eV at +1. Since the first supercell's size can decide between close structures, four more of them, at charges of +1, 0 and −1, were relaxed in r²SCAN in a larger one too. No clearly lower state came of that.", "Only its likeliest places and some random ones were calculated, so a lower one may have been missed.", "A guest that takes a host atom's site, and leaves that atom between the others, can count as this defect too, but the search often misses such forms. The values aren't compared with those of the two as separate defects, which may cost less.", "At a charge of +3 it has in effect taken one Sb's site in the first supercell, so the atom without a site is the host's.", "Only the nearest neighbours are listed, so longer bonds may be left out.", "Every value leaves out spin–orbit coupling, which in r²SCAN narrows the host's gap by 0.13 eV (9%).", "The host was relaxed with its symmetry kept. On a coarser k-mesh that both codes took, VASP's gap with the supercell's PAW files differs from our DFT code's in HSE06 by +0.020 eV (+1.2%), and in DD-RSH-CAM by +0.085 eV (+4.8%). The conduction-band bottom is set by our DFT code's gap, so depths below it from VASP's cells would change by as much against VASP's own.", "DD-RSH-CAM's share of exact exchange comes from the electronic permittivity in r²SCAN, and wasn't made self-consistent. Fitted to the screening in the random-phase approximation on r²SCAN's bands, its inverse range is 1.18 Å⁻¹.", "The search can still miss a lower structure. In 91 settled defects of a random sample, twelve further random starting structures at each charge that they held lowered the least energy at some Fermi level by over 0.1 eV in 11, in r²SCAN's first supercell. The median of those falls was 0.4 eV (17% of the gap), and the largest 1.9 eV. Counting unstable charges too, 27 of 424 states fell by over 0.1 eV. This record's search had one more round than was tested there, and how often that still misses a structure wasn't measured.", "At a charge of +3, +2 and +1, the search's last stage replaced its earlier state, for a gain of under 0.5 eV. That earlier state could still be the lower in a larger supercell or a hybrid.", "To scale any error here, 0.1 eV is 6% of this crystal's gap in HSE06. The tests and other runs of ours that the methods' notes cite mostly used earlier builds of the programs."], "on r²SCAN": ["Aligned by the mean electrostatic potential, HSE06's valence-band top lies 0.25 eV below r²SCAN's, and its conduction-band bottom 0.03 eV above r²SCAN's, whose gap is 1.37 eV with the supercell's settings. Unless it is said below, a deep level stays put while those edges move, so its depth changes by that edge's shift.", "With r²SCAN, VASP also relaxed the states that are stable or nearly so in a larger supercell, of 128 atoms whose images lie 16.2 Å apart, and corrected them likewise. That changed their energies by +0.11 eV at +3, +0.05 eV at +2, +0.11 eV at +1, +0.16 eV at 0, +0.11 eV at 0 with the hole trapped and +0.19 eV at −1. In that cell they and the perfect crystal were last relaxed with four k-points in place of one, which by itself changed their energies by up to 0.05 eV, except that a state with a trapped or a widely spread carrier kept one, and takes that change from a state without it. The results include those changes, while the structures and the relaxation that follows a capture are the first cell's. Any other charge takes the change of the nearest one that was repeated without a trapped carrier. Counting from the valence-band top, the first cell alone gave (+3/+1) at 0.10 eV; (+1/0) at 0.79 eV; (0/−1) at 0.85 eV. A still larger cell might move the formation energy by up to as much again, either way.", "The level (+3/+1) takes more than one electron at once (negative U), and there the charge +2 lies 0.26 eV higher. At the level (0/−1) the hole is localised on and around one As (one with 3 Al neighbours). Its energy is taken from the orbital that it empties, in the distorted cell with that orbital filled, since r²SCAN would spread it out, and moves with the valence-band top from r²SCAN to HSE06.", "At a charge of −1, it has 3 Al at 2.26 to 2.42 Å and 1 As at 2.35 Å, and one As atom has moved 1.3 Å away from it. At a charge of +1, it has 1 Al at 2.24 Å, 1 As at 2.28 Å and 1 Sb at 2.59 Å, and one Al atom has moved 0.8 Å away from it. At a charge of +3, it has 4 Al at 2.42 to 2.50 Å and 1 Sb at 2.91 Å, and one Sb atom has moved 2.9 Å away from it, and one As and one Sb have formed a bond of 2.90 Å. At a charge of 0 the defect has the localised hole. 41% of its orbital is on one As, with 18% on one P and 15% in all on two more As, up to 4.8 Å away. The first As's 3 bonds to Al, of 2.32 to 2.52 Å, lengthen by between 0.04 and 0.19 Å.", "These energies put the crystal 20 meV per atom above its competing phases of other formulas, which is within the functional's error, so it is taken as level with them, which narrows the chemical potentials' range or fixes them. From its element at 0 K, whatever else that would form, it costs 0.95 eV less.", "The following capture's numbers are only for information, and aren't settled, since the carrier is loosely trapped, and in an earlier test in GaN such a one's emission came out 0.8 eV too low, or 23% of its gap. At a charge of 0 the defect can capture an electron from the conduction-band bottom, which frees 0.75 eV. The atoms then move, by 2.2 amu^½ Å in mass-weighted distance, and give 0.23 eV to phonons, so the emission peaks at 0.52 eV. Of that relaxation, 0.03 eV is the correction for the cell's size, mostly for the ions' polarisation beyond it. The motion and its forces are only those within the cell. By the forces that set off that motion, the phonons' mean energy is 36 meV, and so the Huang–Rhys factor is 6.6. That makes the band 0.22 eV wide at half its height in the cold, and 0.28 eV at 300 K. The two states' parabolas cross 0.29 eV up, which is the classical barrier to capture without light. Any error in HSE06's gap passes into these energies.", "That near the valence-band top, and at so high a charge, (+3/+1) may not lie in the gap at all, given the error of the correction for the cell's size. The search stops at a charge of +3, though the defect may have more electrons to lose. So a level may be missing, and the formation energy too high where the Fermi level is low.", "With the Fermi level at the valence-band top, the formation energy is 7.77 eV at a charge of −2 and 9.62 eV at −3. By these runs those charges are never stable, and in a larger cell the defect may not keep them.", "The size correction reaches 1.6 eV in the first supercell, so the energy at a charge of +3 is less sure. The level (+3/+1) lies inside r²SCAN's own valence band, and would leave the gap if it moved with that edge to HSE06's. In GaN, two holes that spread as far over their neighbours as this one still came out about 0.2 eV too deep, or 6% of its gap, in the larger supercell. The charge 0 is stable by only 0.04 eV, which is within this method's error, so it may not be stable at all.", "The chemical potentials rest on energies at 0 K in r²SCAN, by our DFT code, of the elements, the host and any competing phases, each relaxed within its symmetry and searched for lower magnetic states in small cells. Those phases were picked from lists of known and predicted crystals by earlier calculations and learned potentials' estimates, so one may have been missed. Unmeasured cells that seem to be only the host with a little of the guest weren't counted."], "on HSE06": ["Our DFT code then relaxed the perfect cell and eight of the defect's structures in HSE06, on the same lattice. The perfect cell's atoms moved by up to 0.01 Å, which gained 0.00 eV, and the defect's structures were given the same moves beforehand. The valence-band top and the gap of 1.66 eV are HSE06's by our DFT code for the crystal's own cell, whose atoms were relaxed likewise, but on a k-mesh and with its symmetry kept. That widened the gap by 0.01 eV.", "At each structure's end our DFT code searched for a lower electronic state, with the net spin free. The atoms were held in that search, so it can miss a state that is lower only once they have moved. For the states that count it found none more than 0.03 eV lower.", "With r²SCAN, VASP also relaxed the states that are stable or nearly so in a larger supercell, of 128 atoms whose images lie 16.2 Å apart, and corrected them likewise. That changed their energies by +0.11 eV at +3, +0.05 eV at +2, +0.11 eV at +1, +0.11 eV at 0 and +0.19 eV at −1. In that cell they and the perfect crystal were last relaxed with four k-points in place of one, which by itself changed their energies by up to 0.05 eV, except that a state with a trapped or a widely spread carrier kept one, and takes that change from a state without it. HSE06 wasn't run in that cell, and its energies at those charges are given the same changes. Any other charge takes the change of the nearest one that was repeated without a trapped carrier. Where its own hole is spread and not trapped, that state takes the change of the one without it.", "As the Fermi level rises through the gap, the defect's charge goes from +3 to +1, then 0, then −1. (+3/+1) lies 0.03 eV above the valence-band top and 1.63 eV below the conduction-band bottom. It takes more than one electron at once (negative U), and there the charge +2 lies 0.30 eV higher. (+1/0) lies 0.81 eV above the valence-band top and 0.85 eV below the conduction-band bottom. (0/−1) lies 0.88 eV above the valence-band top and 0.79 eV below the conduction-band bottom.", "Counting from the valence-band top, the study from r²SCAN's energies, in HSE06's gap of 1.65 eV on r²SCAN's structure, has (+3/+1) at 0.09 eV; (+1/0) at 0.82 eV; (0/−1) at 0.90 eV. That study's energy at a charge of 0 isn't plain r²SCAN's, whose self-interaction tends to spread a carrier. The trapped hole's energy is taken from its orbital, as calculated in the same structure without that carrier.", "At a charge of −1, it has 3 Al at 2.26 to 2.42 Å and 1 As at 2.34 Å, and one As atom has moved 1.3 Å away from it. At a charge of 0, with one unpaired electron and 55% of the atoms' spin on one As and one P, it has 1 As at 2.25 Å and 3 Al at 2.32 to 2.44 Å, and one As atom has moved 1.3 Å away from it. At a charge of +1, it has 1 Al at 2.24 Å, 1 As at 2.28 Å and 1 Sb at 2.57 Å, and one Al atom has moved 0.9 Å away from it. At a charge of +3, it has 4 Al at 2.42 to 2.49 Å and 1 Sb at 2.90 Å, and one Sb atom has moved 2.9 Å away from it, and one As and one Sb have formed a bond of 2.86 Å.", "The defect's own relaxation in HSE06 gained 0.03 eV at +3, 0.03 eV at +2, 0.02 eV at +1, 0.02 eV at 0, 0.02 eV at −1, 0.02 eV at −2 and 0.02 eV at −3. With self-interaction taken out, the study in r²SCAN traps a hole 0.90 eV from the valence-band top, at a charge of 0. Methods can differ by half an eV or more on such a carrier, even on one structure.", "At a charge of +1 the defect can capture an electron from the conduction-band bottom, which frees 0.85 eV. The atoms then rearrange, by 16.9 amu^½ Å in mass-weighted distance, and give 0.92 eV to phonons, which is more than that, so it gives off no light. Of that relaxation, 0.03 eV is the correction for the cell's size, mostly for the ions' polarisation beyond it. The motion and its forces are only those within the cell. An atom moves by 1.5 Å or more, even to the nearest copy of the final structure. Any error in HSE06's gap passes into these energies. With the atoms held, the captured electron's level lies near its band as the supercell's own run has that, which needn't be at the edge from which these energies count. So it may be mixed with that band's states, which would weaken the forces, and the phonons' energy, the Huang–Rhys factor and any emission's width aren't settled. One pair of parabolas doesn't describe so long a move, so the phonons' energy, the Huang–Rhys factor and the barrier can't be trusted. This hybrid's light, as it's calculated here, wasn't checked against measurement. This capture's relaxation rests on one k-point in the first supercell, and has no usable check on more. ", "That near the valence-band top, and at so high a charge, (+3/+1) may not lie in the gap at all, given the error of the correction for the cell's size. The search stops at a charge of +3, though the defect may have more electrons to lose. So a level may be missing where the Fermi level is low.", "The charge 0 is stable by only 0.03 eV, which is within this method's error, so it may not be stable at all.", "The search can miss holes that are trapped on separate anions, and the hybrid was given a further start for them only where its notes say so, on one choice of atoms. So a state with several holes may lie lower than any here, by some tenths of an eV or more, which would move or add levels on the valence band's side."], "on DD-RSH-CAM": ["Our DFT code then relaxed the perfect cell and eight of the defect's structures in DD-RSH-CAM, on the same lattice. The perfect cell's atoms moved by up to 0.01 Å, which gained 0.00 eV, and the defect's structures were given the same moves beforehand. The valence-band top and the gap of 1.78 eV are DD-RSH-CAM's by our DFT code for the crystal's own cell, whose atoms were relaxed likewise, but on a k-mesh and with its symmetry kept. That hardly changed the gap. DD-RSH-CAM's share of exact exchange falls from 100% at short range to 12% at long range, which is the inverse of the crystal's electronic permittivity, and is half way between at 0.4 Å.", "At each structure's end our DFT code searched for a lower electronic state, with the net spin free. The atoms were held in that search, so it can miss a state that is lower only once they have moved. For the states that count it found none more than 0.03 eV lower.", "With r²SCAN, VASP also relaxed the states that are stable or nearly so in a larger supercell, of 128 atoms whose images lie 16.2 Å apart, and corrected them likewise. That changed their energies by +0.11 eV at +3, +0.05 eV at +2, +0.11 eV at +1, +0.11 eV at 0 and +0.19 eV at −1. In that cell they and the perfect crystal were last relaxed with four k-points in place of one, which by itself changed their energies by up to 0.05 eV, except that a state with a trapped or a widely spread carrier kept one, and takes that change from a state without it. DD-RSH-CAM wasn't run in that cell, and its energies at those charges are given the same changes. Any other charge takes the change of the nearest one that was repeated without a trapped carrier. Where its own hole is spread and not trapped, that state takes the change of the one without it.", "As the Fermi level rises through the gap, the defect's charge goes from +3 to +1, then 0, then −1. (+3/+1) lies 0.12 eV above the valence-band top and 1.66 eV below the conduction-band bottom. It takes more than one electron at once (negative U), and there the charge +2 lies 0.30 eV higher. (+1/0) lies 0.90 eV above the valence-band top and 0.89 eV below the conduction-band bottom. (0/−1) lies 0.94 eV above the valence-band top and 0.84 eV below the conduction-band bottom.", "Counting from the valence-band top, the study from r²SCAN's energies, in HSE06's gap of 1.7 eV, has (+3/+1) at 0.09 eV; (+1/0) at 0.82 eV; (0/−1) at 0.90 eV. That puts (+3/+1) 1.56 eV, (+1/0) 0.83 eV and (0/−1) 0.75 eV below HSE06's conduction-band bottom. That study's energy at a charge of 0 isn't plain r²SCAN's, whose self-interaction tends to spread a carrier. The trapped hole's energy is taken from its orbital, as calculated in the same structure without that carrier.", "At a charge of −1, it has 3 Al at 2.26 to 2.42 Å and 1 As at 2.34 Å, and one As atom has moved 1.3 Å away from it. At a charge of 0, with one unpaired electron and 55% of the atoms' spin on one As and one P, it has 1 As at 2.25 Å and 3 Al at 2.32 to 2.44 Å, and one As atom has moved 1.3 Å away from it. At a charge of +1, it has 1 Al at 2.24 Å, 1 As at 2.28 Å and 1 Sb at 2.58 Å, and one Al atom has moved 0.9 Å away from it. At a charge of +3, it has 4 Al at 2.42 to 2.49 Å and 1 Sb at 2.89 Å, and one Sb atom has moved 2.9 Å away from it, and one As and one Sb have formed a bond of 2.87 Å.", "The defect's own relaxation in DD-RSH-CAM gained 0.03 eV at +3, 0.03 eV at +2, 0.02 eV at +1, 0.01 eV at 0, 0.01 eV at −1, 0.02 eV at −2 and 0.02 eV at −3. With self-interaction taken out, the study in r²SCAN traps a hole 0.90 eV from the valence-band top, at a charge of 0. Methods can differ by half an eV or more on such a carrier, even on one structure.", "At a charge of 0 the defect can capture a hole from the valence-band top, which frees 0.90 eV. The atoms then rearrange, by 16.8 amu^½ Å in mass-weighted distance. An atom moves by 1.5 Å or more, even to the nearest copy of the final structure. Any error in DD-RSH-CAM's gap passes into these energies. The two charges' structures weren't found in matching places and orientations, and copies that are alike in the crystal can differ in energy in this supercell at its one k-point. So the final state was relaxed again from its copy nearest the initial structure, and ended 0.19 eV higher. With the atoms held, the captured hole's level lies near its band as the supercell's own run has that, which needn't be at the edge from which these energies count. So it may be mixed with that band's states, which would weaken the forces, and the relaxation energy, the phonons' energy, the Huang–Rhys factor, the barrier and any emission aren't settled. One pair of parabolas doesn't describe so long a move, so the phonons' energy, the Huang–Rhys factor and the barrier can't be trusted. This hybrid's light, as it's calculated here, wasn't checked against measurement. This capture's relaxation rests on one k-point in the first supercell, and has no usable check on more. ", "That near the valence-band top, and at so high a charge, (+3/+1) may not lie in the gap at all, given the error of the correction for the cell's size. The search stops at a charge of +3, though the defect may have more electrons to lose. So a level may be missing where the Fermi level is low.", "The charge 0 is stable by only 0.02 eV, which is within this method's error, so it may not be stable at all.", "The search can miss holes that are trapped on separate anions, and the hybrid was given a further start for them only where its notes say so, on one choice of atoms. So a state with several holes may lie lower than any here, by some tenths of an eV or more, which would move or add levels on the valence band's side."]}, "run_times": ["HSE06 single point, with a search for lower states, in our DFT code, 2 runs (64 to 65 atoms): 121 to 211 s each on 8 vCPUs (AMD EPYC, Intel Xeon).", "HSE06 relaxation, with a search for lower states, in our DFT code, 10 runs (64 to 65 atoms): 130 to 1,152 s each on 8 vCPUs (AMD EPYC, Intel Xeon).", "HSE06 band edges of the host in our DFT code (16 atoms): 17 s on 16 vCPUs (AMD EPYC).", "HSE06 relaxation of the host's own cell in our DFT code (16 atoms): 30 s on 8 vCPUs (AMD EPYC).", "HSE06 band edges of the host in our DFT code (16 atoms): 30 s on 8 vCPUs (AMD EPYC).", "DD-RSH-CAM single point, with a search for lower states, in our DFT code, 2 runs (64 to 65 atoms): 147 to 166 s each on 8 vCPUs (AMD EPYC, Intel Xeon).", "DD-RSH-CAM relaxation, with a search for lower states, in our DFT code, 10 runs (64 to 65 atoms): 114 to 1,822 s each on 8 vCPUs (AMD EPYC, Intel Xeon).", "DD-RSH-CAM band edges of the host in our DFT code (16 atoms): 21 s on 16 vCPUs (AMD EPYC).", "DD-RSH-CAM relaxation of the host's own cell in our DFT code (16 atoms): 45 s on 8 vCPUs (AMD EPYC).", "HSE06 single point of a reference in our DFT code (4 atoms): 9 s on 8 vCPUs (AMD EPYC).", "r²SCAN single point, with a search for lower states, in our DFT code, 5 runs (64 to 65 atoms): 52 to 118 s each on 8 vCPUs (AMD EPYC, Intel Xeon).", "r²SCAN single point of a reference in our DFT code (4 atoms): 3 s on 8 vCPUs (AMD EPYC)."]}